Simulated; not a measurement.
{"formula": "Y2Mg3Ag2", "space_group": "C2/m", "property": "surface energy and work function", "of": {"face": "(3 1 -1)", "termination": "Ag, with Y at 0.30 Å beneath it as cut"}, "method": {"name": "r²SCAN on a slab", "program": "dft", "known_error": "In our r²SCAN tests, work functions were 0.2 eV too low on average and up to 0.7 (37 faces of 16 crystals), and five elements' mean surface energies within 21% of measurement; compounds' are untested."}, "notes": ["The surface stress is rough: in our test on one face of a metal, it went from 0.8 to 1.9 N/m with the mesh and the thickness.", "The cut breaks 16.7 Y–Mg (3.37 to 3.47 Å), 6.7 Mg–Ag (2.88 to 2.98 Å), 6.7 Y–Ag (3.01 to 3.12 Å) and 3.3 Mg–Mg (3.11 to 3.24 Å) bonds per nm², for the two new faces together.", "The slab is bare and stoichiometric. A learned potential (PET-OMat) chose its cut and starting positions, from which r²SCAN relaxed it. A reconstruction may have been missed, and no other thickness was tried."], "structure": {"cell": {"a": 10.185, "b": 4.632, "c": 7.475, "beta": 112.27}, "sites": [["Y", "4i", 0.363, 0, 0.2176], ["Mg", "2a", 0, 0, 0], ["Mg", "4i", 0.1298, 0, 0.4383], ["Ag", "4i", 0.3461, 0, 0.7982]], "relaxed_in": "r²SCAN", "starting_structure": "a calculated one from the Alexandria database", "slab": {"atoms": 28, "thickness_A": 10.9, "surface_cell": {"a": 7.64, "b": 8.61, "gamma": 114.8}}}, "values": {"surface_energy_J_per_m2": 1.0, "work_function_eV": 3.61, "tensile_surface_stress_averaged_over_directions_N_per_m": 0.4, "outer_atoms_move_out_from_slab_middle_A": {"Ag": -0.05}}, "ground_state": {"method": "r²SCAN", "program": "dft", "energy_above_hull_meV_per_atom": 11, "magnetic_order": "none"}, "run_times": {"this_property": ["The learned potential PET-OMat, first guess at the structure, which DFT may not use (7 atoms): 7 s on 4 vCPUs (AMD EPYC).", "The learned potential PET-OMat, screening and relaxations of candidate slabs, 3 runs (at most 112 atoms): from 24 s (1 face) to 2.8 min (14 faces) on 16 vCPUs, summing to 4.0 min.", "r²SCAN relaxation in a fixed cell, 3 runs (cell with vacuum): from 17 s (14 atoms, 64 k-points, 4 steps) to 33 s (28 atoms, 25 k-points, 5 steps) on 16 vCPUs (AMD EPYC), summing to 79 s.", "r²SCAN single point, 6 runs: from 16 s (7 atoms, 1,344 k-points) to 2.0 min (28 atoms, 56 k-points, cell with vacuum) on 16 vCPUs, summing to 4.5 min.", "Together these used 2.6 vCPU-hours.", "These runs were for 3 cuts of its faces together."]}}